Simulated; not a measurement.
{"formula": "CsAg2CrCl8", "space_group": "P-1", "property": "Bader charges", "method": {"name": "r²SCAN+U+rVV10 (U = 1 eV on Cr), with Bader's analysis of the density", "program": "our DFT code", "known_error": "In our tests on over 100 crystals, our DFT code's and VASP's mean charges of an element differed by 0.01 e in the median, and by about 0.3 e at most, in perchlorates, where our DFT code's match a calculation with all the electrons."}, "notes": ["Sites are numbered by element in the order of the structure's list, and are given only where an element's atoms differ by 0.05 e or more.", "A Bader charge is not an oxidation state: in a salt it's usually smaller, and in an alloy it also counts how the atoms share the space.", "Our own script averages the atoms' charges, and gives any maximum of the density on a bond between two like atoms of a non-metal or metalloid to those atoms.", "The remaining notes are on the crystal's structure and ground state.", "r²SCAN+U+rVV10 can choose the wrong magnetic order, or give one to a crystal that really has none."], "caution": "The crystal's structure or ground state is in some doubt; see the notes after the results.", "values": {"mean_charges_e": {"Cs": 0.89, "Ag": 0.84, "Cr": 1.66, "Cl": -0.53}, "charges_of_unlike_sites_e": {"Cl1": -0.66, "Cl2": -0.5, "Cl3": -0.5, "Cl4": -0.46}, "mean_basin_volumes_Å3": {"Cs": 38.0, "Ag": 18.1, "Cr": 9.0, "Cl": 29.0}}, "structure": {"cell": {"a": 6.281, "b": 6.529, "c": 8.117, "alpha": 75.84, "beta": 83.5, "gamma": 90.8}, "sites": [["Cs", "1a", 0, 0, 0], ["Ag", "2i", 0.4203, 0.496, 0.2179], ["Cr", "1g", 0, 0.5, 0.5], ["Cl", "2i", 0.1111, 0.5207, 0.7632], ["Cl", "2i", 0.25, 0.2386, 0.4766], ["Cl", "2i", 0.2678, 0.7612, 0.3583], ["Cl", "2i", 0.4912, 0.2297, 0.0541]], "relaxed_in": "r²SCAN+U+rVV10 (U = 1 eV on Cr)", "starting_structure": "a calculated one from the Alexandria database"}, "ground_state": {"method": "r²SCAN+U+rVV10", "program": "our DFT code", "energy_above_hull_meV_per_atom": 58, "magnetic_order": "antiferromagnetic"}, "notes_on_the_results": {"notes": ["The remaining notes are on the crystal's structure and ground state.", "The crystal has moments on Ag, which has no U, and in our tests on such compounds the gap in r²SCAN+U+rVV10 was typically a third of HSE06's."]}, "run_times": {"this_property": ["Our DFT code, r²SCAN+U+rVV10 single point with Bader charges (24 atoms, 64 k-points, spin-polarised): 54 s on 16 vCPUs (AMD EPYC)."]}}